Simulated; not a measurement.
{"formula": "Sr2LaAl9", "space_group": "R-3m", "property": "Bader charges", "method": {"name": "r²SCAN, with Bader's analysis of the density", "program": "our DFT code", "known_error": "In our tests on over 100 crystals, our DFT code's and VASP's mean charges of an element differed by 0.01 e in the median, and by about 0.3 e at most, in perchlorates, where our DFT code's match a calculation with all the electrons."}, "notes": ["Sites are numbered by element in the order of the structure's list, and are given only where an element's atoms differ by 0.05 e or more.", "A Bader charge is not an oxidation state: in a salt it's usually smaller, and in an alloy it also counts how the atoms share the space.", "Our own script averages the atoms' charges, and gives any maximum of the density on a bond between two like atoms of a non-metal or metalloid to those atoms.", "Electrons between the atoms, as in an electride, count as an atom's unless the density has a maximum there."], "structure": {"cell": {"a": 5.76, "c": 27.08}, "sites": [["Sr", "6c", 0, 0, 0.142], ["La", "3a", 0, 0, 0], ["Al", "3b", 0, 0, 0.5], ["Al", "6c", 0, 0, 0.335], ["Al", "18h", 0.1646, 0.8354, 0.2537]], "relaxed_in": "r²SCAN", "starting_structure": "a calculated one from the Alexandria database"}, "values": {"mean_charges_e": {"Sr": 1.19, "La": 1.27, "Al": -0.41}, "charges_of_unlike_sites_e": {"Al1": -0.56, "Al2": -0.52, "Al3": -0.34}, "mean_basin_volumes_Å3": {"Sr": 19.3, "La": 24.3, "Al": 21.8}}, "ground_state": {"method": "r²SCAN", "program": "our DFT code", "energy_above_hull_meV_per_atom": 41, "magnetic_order": "none"}, "run_times": {"this_property": ["Our DFT code, r²SCAN single point with Bader charges (12 atoms, 392 k-points): 34 s on 4 vCPUs (AMD EPYC)."]}}